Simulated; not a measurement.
{"formula": "W3Te2Se4", "space_group": "P-6m2", "property": "point defect", "of": {"defect": "N on Te's site"}, "method": {"name": "r²SCAN+rVV10 supercell at one k-point, searched from several starting structures in PBEsol, corrected for its size, and set against HSE06's band edges", "program": "VASP 6.6.1, with our DFT code for the band edges and the permittivity, and pydefect 0.10.1 for the correction", "known_error": "Twenty-four acceptors' levels were 0.26 eV from measured ones on average, and mostly too deep; formation energies were 0.5 eV off for Schottky and Frenkel pairs, nearly all in halides, and a like calculation of neutral oxygen vacancies was 0.8 eV off."}, "notes": ["Charges from +1 to −1 were calculated, in a supercell of 81 atoms whose images lie 10.1 Å apart. There, at one mean-value k-point, away from Γ, VASP relaxed eight defect structures with PBEsol, and then, with r²SCAN+rVV10, the best at each charge that the defect held. A relaxation stops, often at its first step in the second functional, once it is predicted to gain under 4 meV more in the first or 8 meV in the second, and that gain is counted. One that runs out of steps may have up to 50 meV left. The size correction (after Kumagai and Oba) uses a static permittivity of 6.0 to 16.1 by axis.", "N₂ is taken as no richer than at 1000 K and 1 bar, and all else is at 0 K.", "Only the nearest neighbours are listed, so longer bonds may be left out.", "The remaining notes are on the crystal's structure and ground state.", "Without spin–orbit coupling, a narrow gap in r²SCAN+rVV10 of a compound of Sb, Te, Hg or Tl can be too wide as well as too narrow.", "With spin–orbit coupling a gap in r²SCAN+rVV10 is usually too narrow, so it needn't be nearer the real one than the gap without."], "caution": "Some of these results are doubtful; see the notes after them.", "structure": {"cell": {"a": 3.373, "c": 20.91}, "sites": [["W", "1a", 0, 0, 0], ["W", "2h", "1/3", "2/3", 0.3295], ["Te", "2h", "1/3", "2/3", 0.0893], ["Se", "2g", 0, 0, 0.251], ["Se", "2g", 0, 0, 0.4079]], "relaxed_in": "r²SCAN+rVV10", "starting_structure": "a calculated one from the Alexandria database"}, "values": {"host_band_gap_eV": 1.09, "stable_charges": [0, -1], "transition_levels": [{"charges": "0/-1", "above_valence_band_eV": 0.71, "below_conduction_band_eV": 0.38}], "formation_energy_with_fermi_level_at_valence_band_top_eV": {"0": 0.85, "-1": 1.56}, "formation_energy_with_fermi_level_in_mid_gap_eV": 0.85, "growth_for_these_energies": {"favours_the_defect": "most", "chemical_potentials_from_elements_at_0_K_eV": {"N": -1.03, "Te": -0.15}, "in_equilibrium_with": ["the phases into which the crystal would decompose, in its place", "N₂ gas at 1000 K and 1 bar", "solid WTe₂ from the Materials Project", "solid WN from OQMD"]}, "unpaired_electrons": {"0": 1, "-1": 0}}, "ground_state": {"method": "r²SCAN+rVV10", "program": "our DFT code", "energy_above_hull_meV_per_atom": 50, "magnetic_order": "none"}, "notes_on_the_results": {"notes": ["Aligned by the mean electrostatic potential, HSE06's valence-band top lies 0.15 eV below r²SCAN+rVV10's, and its conduction-band bottom 0.14 eV above r²SCAN+rVV10's, whose gap is 0.80 eV with the supercell's settings. These values leave out spin–orbit coupling, which narrows the ground state's gap by 0.24 eV. Unless it is said below, a deep level stays put while those edges move, so its depth changes by that edge's shift.", "At a charge of 0 the hole has a wide orbital made of the band's own states, so that hole's energy is counted from the valence-band top, and moves with it from r²SCAN to HSE06. At a charge of −1 the electron has a wide orbital made of the band's own states, so that electron's energy is counted from the conduction-band bottom, and moves with it from r²SCAN to HSE06.", "At a charge of −1, it has 3 W at 2.00 Å, where Te had 3 W at 2.70 Å, and lies 0.9 Å off the site. At a charge of 0, with one unpaired electron and 68% of the atoms' spin on two W and one N, it has 3 W at 1.99 Å, where Te had 3 W at 2.70 Å, and lies 1.0 Å off the site.", "These energies put the crystal 50 meV per atom above its competing phases of other formulas, so it is taken as level with them, which narrows the chemical potentials' range or fixes them.", "The following capture's numbers are only for information, and aren't settled, since a carrier has a wide orbital, which so small a cell confines. At a charge of −1 the defect can capture a hole from the valence-band top, which frees 0.71 eV. The atoms then move, by 0.8 amu^½ Å in mass-weighted distance, and give 0.03 eV to phonons, so the emission peaks at 0.69 eV. They relax too little within the cell for the phonons' energy to be told from noise, but by a classical estimate the band is 0.09 eV wide at half its height at 300 K. As it came, that energy is 37 meV, for a Huang–Rhys factor of 0.7, which is only for information. The two states' parabolas cross 4.4 eV up, which is the classical barrier to capture without light. Any error in HSE06's gap passes into these energies.", "These further numbers aren't settled. At a charge of 0 the search for a trapped hole found one that is bound by 0.49 eV, but only 19% of it lies on its leading atom. The distortion that traps the hole costs 0.04 eV, so that its light would peak at 0.56 eV."]}, "run_times": {"this_property": ["Our DFT code, r²SCAN single point, 2 runs (9 atoms): 12 s (98 k-points) and 16 s (242 k-points) on 4 vCPUs (AMD EPYC).", "Our DFT code, r²SCAN single point with band energies, 2 runs (9 atoms, 98 k-points): 12 s (bands at 6 k-points) and 16 s (bands at 39 k-points) on 4 vCPUs (AMD EPYC).", "Our DFT code, HSE06 single point with band energies (9 atoms, 128 k-points, bands at 3 k-points): 1.8 min on 16 vCPUs (AMD EPYC).", "Our DFT code, r²SCAN single point with band energies (9 atoms, 162 k-points, bands at 4 k-points): 12 s on 4 vCPUs (AMD EPYC).", "Our DFT code, r²SCAN DFPT Γ-point phonons, permittivity and Born charges with their ground state (9 atoms, 242 k-points, further k-points of its own for the field's response): 75 s on 16 vCPUs (AMD EPYC).", "pydefect, finite-size charge corrections, 12 runs: 2 to 5 s each on 4 vCPUs, summing to 37 s.", "Its runs, timed or not, include those on the perfect crystal, and any on an element, but not those behind its hull of competing phases."]}}